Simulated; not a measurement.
{"formula": "Ag6CuF8", "space_group": "C2/m", "property": "band gap", "method": {"name": "HSE06, without phonons or spin–orbit coupling", "program": "dft", "known_error": "In our tests on 44 magnetic insulators of 3d metals, HSE06 missed the measured gap, mostly an edge of absorption, by 0.7 eV on average, and was usually too wide."}, "notes": ["The least direct gap is taken within one spin.", "HSE06's band edges were sought on its k-mesh, at points where the ground state's bands lie at or near their edges, and where its own levels pointed to a narrower gap. So a place that symmetry doesn't fix is usually taken from those bands, and is only rough.", "Coordinates of k are in the reciprocal axes of the conventional cell.", "The remaining notes are on the crystal's structure and ground state.", "r²SCAN can choose the wrong magnetic order, or give one to a crystal that really has none."], "caution": "The crystal's structure or ground state is in some doubt; see the notes after the results.", "values": {"band_gap_eV": 2.04, "gap_type": "indirect", "valence_top_at": "near k = (0.33, 1, 0)", "conduction_bottom_at": "Γ", "least_direct_gap_eV": 2.13, "least_direct_gap_at": "Γ", "sizes_of_the_largest_moments_within_atomic_spheres_μB": {"Cu": 0.81}}, "structure": {"cell": {"a": 6.791, "b": 12.342, "c": 5.088, "beta": 93.37}, "sites": [["Ag", "4i", 0.3993, 0, 0.7382], ["Ag", "8j", 0.193, 0.2044, 0.2527], ["Cu", "2a", 0, 0, 0], ["F", "4h", 0, 0.3383, 0.5], ["F", "4i", 0.2324, 0, 0.2216], ["F", "8j", 0.1309, 0.1261, 0.7903]], "relaxed_in": "r²SCAN", "starting_structure": "a calculated one from the Alexandria database"}, "ground_state": {"method": "r²SCAN", "program": "dft", "energy_above_hull_meV_per_atom": 50, "band_gap_eV": 0.31, "magnetic_order": "ferromagnetic", "kind_of_order_is_decided_in_this_method": false}, "notes_on_the_results": {"notes": ["Both edges belong to the minority spin.", "The remaining notes are on the crystal's structure and ground state.", "The crystal's relaxation began in space group P-31m with 15 atoms in the primitive cell, and didn't keep that symmetry.", "The magnetic order is undecided, since the lowest states are too close to rank with confidence."]}, "run_times": {"this_property": ["HSE06 single point with band energies (15 atoms, 36 k-points, bands at 6 k-points, spin-polarised): 66 s on 16 vCPUs (AMD EPYC)."]}}